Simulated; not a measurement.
{"formula": "SrAg2SnSe2S2", "space_group": "C2", "property": "spin–orbit splittings at the band edges", "method": {"name": "r²SCAN with spin–orbit coupling", "program": "dft", "known_error": "In our tests on 11 semiconductors with no atom heavier than tellurium, r²SCAN's split-off energies were typically 5% under the measured ones (in Carrier and Wei, arXiv:cond-mat/0403409), while its gaps are usually too narrow, and its spin splittings have had only one test against measurement (Sakano et al., arXiv:1205.3005)."}, "notes": ["The bands, and so the gap, were made self-consistent with spin–orbit coupling, with no atom moved.", "Coordinates of k are in the reciprocal axes of the conventional cell.", "The remaining notes are on the crystal's structure and ground state.", "r²SCAN+rVV10 puts Cu's and Ag's filled d levels too high, so such a compound's gap is typically 0.6 to 1.1 eV too narrow, and can close."], "caution": "Some of these results are doubtful; see the notes after them.", "values": {"r²SCAN_gap_without_the_coupling_eV": 0.39, "r²SCAN_gap_with_the_coupling_eV": 0.39, "valence_top_at": "zone-boundary point k = (0, 1, 0)", "conduction_bottom_at": "Γ", "valence_spin_splitting_meV": 0, "valence_spin_splitting_coefficient_α_eV_Å": "under 0.05", "conduction_spin_splitting_meV": 0, "conduction_spin_splitting_coefficient_α_eV_Å": 0.1}, "structure": {"cell": {"a": 9.936, "b": 7.89, "c": 7.034, "beta": 133.7}, "sites": [["Ag", "2a", 0, 0, 0], ["Ag", "2a", 0, 0.3732, 0], ["Sr", "2b", 0, 0.707, 0.5], ["Sn", "2b", 0, 0.2144, 0.5], ["Se", "4c", 0.2065, 0.0315, 0.908], ["S", "4c", 0.1932, 0.3876, 0.4884]], "relaxed_in": "r²SCAN+rVV10", "starting_structure": "a calculated one from the Open Quantum Materials Database"}, "ground_state": {"method": "r²SCAN+rVV10", "program": "dft", "energy_above_hull_meV_per_atom": 27, "magnetic_order": "none"}, "notes_on_the_results": {"notes": ["r²SCAN's gap with the coupling, 0.39 eV, is well under HSE06's with spin–orbit coupling, 0.86, which can make the spin splittings many times too large.", "Without the coupling, neither edge is a threefold level that lies clear of the other bands, so no split-off energy is given.", "Spins at the valence edge: the band's two branches lie within 1 meV of each other. Near the zone-boundary point k = (0, 1, 0) they have no splitting that is linear in k, or one with a coefficient under 0.05 eV Å. The fit gives about 0.041, which is too small to be resolved here.", "Spins at the conduction edge: the band's two branches lie within 1 meV of each other. Near Γ they part by 2αk, with a linear coefficient α of 0.10 eV Å roughly along [1 0 0], 0.06 roughly along [1 0 2], and next to nothing at right angles to both. The spins circle round the point at right angles to k, in Rashba's pattern. Their component along any one axis makes up at most 73% of their squared length, with each direction of k weighted by its splitting squared. Rashba's pattern makes up 92% of the spins' squared length, with the same weights."]}, "run_times": {"this_property": ["r²SCAN single point, 2 runs (8 atoms): 12 s (60 k-points) and 21 s (192 k-points) on 4 vCPUs (AMD EPYC).", "r²SCAN single point with band energies (8 atoms, 5×5×5 k-mesh, bands at 168 k-points): 14 s on 16 vCPUs (AMD EPYC).", "r²SCAN single point with band energies (8 atoms, 5×5×5 k-mesh, bands at 10 k-points): 19 s on 4 vCPUs (AMD EPYC).", "r²SCAN+SOC single point with band energies (8 atoms, 72 k-points, with a search for the band edges over many further k-points): 27 s on 16 vCPUs (AMD EPYC).", "Together these used 14 vCPU-minutes."]}}